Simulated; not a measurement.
{"formula": "HfFeRuGa", "space_group": "I-4m2", "property": "relaxed structure and formation energy", "method": {"name": "r²SCAN", "program": "dft", "known_error": "On magnetic metals in our tests, it missed measured formation enthalpies by 0.08 eV per atom and volumes by 2% on average. Its competing phases and elements may have used any of our builds. Put on one zero, their energies agreed within 0.13 meV per atom in nine of ten, but about one magnetic run in fifty ended in another state."}, "notes": ["A learned potential took the relaxation's first steps, and DFT finished it. No distortion of lower symmetry was looked for, except any that an order of spins or orbitals brings, so the crystal may be unstable against one.", "The values with spin–orbit coupling rest on a further run, with no atom moved and the spins started along c. All the others leave it out.", "The hull is built from a list of measured and predicted phases of these elements, in the same method. Most of those were relaxed by a learned potential and then loosely by DFT, which in a few left the potential's cell as it was.", "In our tests the cohesive energies of 22 transition metals missed by 0.4 eV per atom on average, and a compound carries its elements' errors in proportion.", "The states at the Fermi level are averaged over about 0.1 eV.", "Our list of phases has no other structure of this formula, so none was compared.", "r²SCAN puts the magnetic metals Cr, Fe and Co too low in energy beside many of their compounds, so one that has been made can seem unstable, most of all where that element is among its competing phases. In our tests, the formation energies of CoSb, Co₂P, Zr₂Co, HfCo₂, FeGe, FeSi and Cr₃Si lay about 0.1 to 0.2 eV per atom above measured ones, but those of Pt's alloys with Cr or Fe (CrPt₃, FePt, FePt₃ and Fe₃Pt) lay about as far below.", "r²SCAN can give a metal moments that are too large, or that the real one lacks, and can choose the wrong order."], "values": {"formation_energy_eV_per_atom": -0.366, "energy_above_hull_meV_per_atom": 169, "cohesive_energy_eV_per_atom": 5.41, "band_gap_eV": 0.0, "states_at_fermi_level_per_eV_per_atom": 0.18, "unenhanced_sommerfeld_coefficient_mJ_per_K2_per_mol_of_atoms": 0.42, "density_g_per_cm3": 11.43, "volume_Å3_per_atom": 14.71, "magnetic_order": "antiferromagnetic", "kind_of_order_is_decided_in_this_method": true, "net_moment_μB_per_formula_unit": 0.0, "formation_energy_with_spin_orbit_eV_per_atom": -0.371, "band_gap_with_spin_orbit_eV": 0.0, "states_at_fermi_level_with_spin_orbit_per_eV_per_atom": 0.18, "dimensions_of_bonding": 3, "is_polar": false, "nearest_neighbours_Å": {"Fe–Ga": 2.67, "Hf–Fe": 2.67, "Hf–Ru": 2.67}, "neighbours": {"Hf": "4 Fe at 2.67 Å, 4 Ru at 2.67 Å and 6 Ga (4 at 3.03 and 2 at 3.19 Å)", "Fe": "4 Hf at 2.67 Å, 4 Ga at 2.67 Å and 4 Ru at 3.03 Å", "Ru": "4 Hf at 2.67 Å, 4 Ga at 2.67 Å and 4 Fe at 3.03 Å", "Ga": "4 Fe at 2.67 Å, 4 Ru at 2.67 Å and 6 Hf (4 at 3.03 and 2 at 3.19 Å)"}, "lowest_mixture_of_other_formulas": [{"formula": "HfRuGa", "space_group": "P-62m", "share_of_atoms": 0.5, "formation_energy_eV_per_atom": -0.698, "structure_is_by_analogy": true}, {"formula": "Fe3Ga", "space_group": "Pm-3m", "share_of_atoms": 0.333, "formation_energy_eV_per_atom": -0.126, "structure_is_from": "the Materials Project"}, {"formula": "HfRu", "space_group": "Pm-3m", "share_of_atoms": 0.167, "formation_energy_eV_per_atom": -0.864, "structure_is_from": "the Materials Project"}], "energy_above_that_mixture_meV_per_atom": 169}, "structure": {"cell": {"a": 4.291, "c": 6.39}, "sites": [["Hf", "2a", 0, 0, 0], ["Fe", "2c", 0, 0.5, 0.25], ["Ru", "2d", 0, 0.5, 0.75], ["Ga", "2b", 0, 0, 0.5]], "relaxed_in": "r²SCAN", "before_relaxation": {"source": "a calculated one from the Open Quantum Materials Database", "space_group": "F-43m", "cell": {"a": 6.164}, "sites": [["Hf", "4a", 0, 0, 0], ["Fe", "4c", 0.25, 0.25, 0.25], ["Ru", "4d", 0.75, 0.75, 0.75], ["Ga", "4b", 0.5, 0.5, 0.5]]}}, "notes_on_the_results": {"notes": ["The crystal's relaxation began in space group F-43m with 4 atoms in the primitive cell, and didn't keep that symmetry.", "The formation energy is relative to hcp Hf, ferromagnetic bcc Fe, hcp Ru and α-Ga.", "It has no gap, as the valence and conduction bands overlap, by at least 0.42 eV.", "With spin–orbit coupling it has no gap, as the valence and conduction bands overlap by at least 0.39 eV. Without it there is none, as they overlap by at least 0.42 eV. The two overlaps come from different k-points, so a change in them needn't all be the coupling's."]}, "run_times": {"relaxation_and_ground_state": ["The learned potential PET-OMat, first guess at the structure, which DFT may not use (4 atoms): 20 s on 4 vCPUs (AMD EPYC).", "r²SCAN single point, 6 runs (spin-polarised): from 18 s (4 atoms, 8×8×8 k-mesh, light settings) to 60 s (8 atoms, 256 k-points, light settings) on 4 vCPUs (Intel Xeon), summing to 3.2 min.", "r²SCAN relaxation, 2 runs (4 atoms, spin-polarised): 75 s (9×9×9 k-mesh, 4 steps) and 3.0 min (8×8×8 k-mesh, 8 steps) on 4 vCPUs (Intel Xeon).", "r²SCAN relaxation, 3 runs (spin-polarised): from 31 s (4 atoms, 15×15×15 k-mesh, 4 steps) to 3.5 min (8 atoms, 392 k-points, 6 steps) on 16 vCPUs, summing to 4.9 min.", "r²SCAN single point, 5 runs (light settings): from 6 s (4 atoms, 8×8×8 k-mesh) to 1.9 min (16 atoms, 128 k-points, spin-polarised) on 4 vCPUs (Intel Xeon), summing to 4.3 min.", "r²SCAN single point, 6 runs (spin-polarised): from 17 s (16 atoms, 128 k-points, light settings) to 3.9 min (16 atoms, 1,024 k-points) on 16 vCPUs, summing to 7.5 min.", "r²SCAN relaxation, 4 runs (16 atoms, spin-polarised): from 26 s (180 k-points, 6 steps) to 97 s (200 k-points, 5 steps) on 16 vCPUs, summing to 3.3 min.", "r²SCAN relaxation, with its SCF unconverged (8 atoms, 392 k-points, spin-polarised, 4 steps): 2.6 min on 16 vCPUs (AMD EPYC).", "r²SCAN single point with band energies, 4 runs (16 atoms, 1,024 k-points, spin-polarised): from 72 s (bands at 99 k-points) to 4.1 min (bands at 302 k-points) on 16 vCPUs, summing to 10 min.", "r²SCAN single point with density of states (16 atoms, 75 k-points, 600-point k-mesh for the density of states, spin-polarised): 41 s on 16 vCPUs (Intel Xeon).", "r²SCAN+SOC single point with density of states (16 atoms, 75 k-points, 600-point k-mesh for the density of states): 1.9 min on 16 vCPUs (Intel Xeon).", "r²SCAN+SOC single point with band energies (16 atoms, 75 k-points, bands at 10 k-points): 27 s on 16 vCPUs (AMD EPYC).", "Together these used 9.3 vCPU-hours."]}}